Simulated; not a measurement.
{"formula": "SrCa2CdBr8", "space_group": "P2/m", "property": "spin–orbit splittings at the band edges", "method": {"name": "r²SCAN with spin–orbit coupling", "program": "dft", "known_error": "In our tests on 11 semiconductors with no atom heavier than tellurium, r²SCAN's split-off energies were typically 5% under the measured ones (in Carrier and Wei, arXiv:cond-mat/0403409), while its gaps are usually too narrow, and its spin splittings have had only one test against measurement (Sakano et al., arXiv:1205.3005)."}, "notes": ["The bands, and so the gap, were made self-consistent with spin–orbit coupling, with no atom moved.", "The crystal has an inversion, which with time reversal keeps every level twofold, so no band's spins are split.", "The remaining notes are on the crystal's structure and ground state.", "The gap of a halide in r²SCAN+rVV10 is typically 25 to 35% too narrow, by our tests."], "structure": {"cell": {"a": 6.523, "b": 8.634, "c": 6.89, "beta": 90.25}, "sites": [["Sr", "1a", 0, 0, 0], ["Ca", "2l", 0.5, 0.2584, 0.5], ["Cd", "1b", 0, 0.5, 0], ["Br", "2m", 0.2629, 0, 0.6424], ["Br", "2n", 0.2474, 0.5, 0.6618], ["Br", "4o", 0.2463, 0.27, 0.1542]], "relaxed_in": "r²SCAN+rVV10", "starting_structure": "a calculated one from the Alexandria database"}, "values": {"r²SCAN_gap_without_the_coupling_eV": 3.81, "r²SCAN_gap_with_the_coupling_eV": 3.69, "valence_top_at": "Γ", "conduction_bottom_at": "Γ", "valence_spin_splitting_meV": 0, "valence_spin_splitting_coefficient_α_eV_Å": 0, "conduction_spin_splitting_meV": 0, "conduction_spin_splitting_coefficient_α_eV_Å": 0}, "ground_state": {"method": "r²SCAN+rVV10", "program": "dft", "energy_above_hull_meV_per_atom": 38, "magnetic_order": "none"}, "notes_on_the_results": {"notes": ["Without the coupling, neither edge is a threefold level that lies clear of the other bands, so no split-off energy is given."]}, "run_times": {"this_property": ["r²SCAN single point, 2 runs (12 atoms): 14 s (24 k-points) and 32 s (96 k-points) on 4 vCPUs (Intel Xeon).", "r²SCAN single point with band energies (12 atoms, 24 k-points, bands at 68 k-points): 7 s on 16 vCPUs (AMD EPYC).", "r²SCAN single point with band energies (12 atoms, 24 k-points, bands at 5 k-points): 11 s on 4 vCPUs (Intel Xeon).", "r²SCAN+SOC single point with band energies (12 atoms, 24 k-points, with a search for the band edges over many further k-points): 13 s on 16 vCPUs (Intel Xeon).", "Together these used 9.1 vCPU-minutes."]}}